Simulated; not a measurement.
{"formula": "Sc6RhAu5", "space_group": "Cmmm", "property": "electric field gradients and quadrupole couplings", "method": {"name": "r²SCAN", "program": "dft", "known_error": "In our tests on 74 crystals, 83 quadrupole couplings of various elements lay typically 10% from the measured ones, and within 25% four times in five, though small ones can be far off."}, "notes": ["Spin–orbit coupling is left out, which can move the gradients at and beside Au. In our tests it moved some heavy elements' by next to nothing, and Bi's in Bi₂Se₃ by over half."], "caution": "Some of these results are doubtful; see the notes after them.", "values": {"sites": null}, "structure": {"cell": {"a": 4.753, "b": 14.306, "c": 6.687}, "sites": [["Sc", "4k", 0, 0, 0.2472], ["Sc", "8n", 0, 0.3362, 0.2438], ["Rh", "2b", 0.5, 0, 0], ["Au", "2c", 0.5, 0, 0.5], ["Au", "4i", 0, 0.1578, 0], ["Au", "4j", 0, 0.1712, 0.5]], "relaxed_in": "r²SCAN", "starting_structure": "a calculated one from the Alexandria database"}, "ground_state": {"method": "r²SCAN", "program": "dft", "energy_above_hull_meV_per_atom": 24, "magnetic_order": "none"}, "notes_on_the_results": {"notes": ["The gradients are for atoms at rest. Vzz is the tensor's principal value of largest size, in 10²¹ V/m², and η its asymmetry. C_Q is the size of eQVzz/h, for ¹⁹⁷Au, which has spin 3/2 and Q = +547 mb (Stone, IAEA, INDC(NDS)-0833, 2021). A site's number counts its element's sites in the structure's order. None is given as a value, since a gradient at Au didn't settle.", "At Au1, Vzz = −5.85 along c and η = 0.30, so ¹⁹⁷Au has C_Q = 77.4 MHz and its NQR line at 39.3 MHz. A coarser mesh of k-points changes it by 15%.", "The gradient at Au2 didn't settle, since its Vzz of about +4.26 changes by 1.33 on a coarser mesh of k-points.", "The gradient at Au3 didn't settle, since its Vzz of about −0.95 changes by 1.39 on a coarser mesh of k-points.", "By Löwdin's projections, Au1's d orbitals hold 9.60 electrons, and dxy + dx²−y² − (dxz + dyz)/2 − dz² is +0.01, with z along the axis of Vzz. These counts move charge from anions to cations, so they compare only between sites with like neighbours, and to about 0.03 electron. A positive imbalance makes Vzz more positive, but uneven p orbitals, which aren't counted, often outweigh it.", "Vzz at other sites: Sc1 +0.31, Sc2 −1.08 (with η = 0.88, so of unsure sign), Rh +1.79.", "At another element's site that isn't called unsure, a coarser mesh of k-points may change the gradient by up to a quarter, or by 0.04 × 10²¹ V/m² where it is small."]}, "run_times": {"this_property": ["r²SCAN single point with electric field gradients (12 atoms, 900 k-points, 800 eV cutoff): 65 s on 16 vCPUs (AMD EPYC).", "r²SCAN single point with electric field gradients (12 atoms, 384 k-points, 800 eV cutoff): 1.8 min on 4 vCPUs (AMD EPYC).", "r²SCAN single point (12 atoms, 384 k-points): 54 s on 4 vCPUs (AMD EPYC).", "Together these used 28 vCPU-minutes."]}}